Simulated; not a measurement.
{"formula": "NaP7", "space_group": "I4_1/acd", "property": "orbital make-up of the electronic states", "method": {"name": "r²SCAN, with Löwdin's projections of the states", "program": "our DFT code", "known_error": "In our tests on 61 crystals, our DFT code and VASP agreed within 0.05 eV on a centre and 1 point on a share nine times in ten, but another choice of orbitals often changes a share by 10 to 60% of itself, and typically moves a centre by 0.1 eV, or by 0.3 for an early metal's d and 0.7 for a metal's p."}, "notes": ["Our DFT code projects the states on free atoms' orbitals, made orthogonal by Löwdin's method, and our own script averages over energy, so counts and shares are approximate.", "A shell's centre is the mean energy of the middle 80% of its filled states, over all its element's atoms, and its marks are the means around their 10% and 90% points. Its count includes its share of the bonds, so a formally empty shell has one too.", "Energies are from the valence-band top, and states are counted down to −17 eV. A shell may have gaps between its marks, so its centre is a mean and needn't be a level. Weight in a distant band can pull a mark far out, and the centre too.", "The shares of the highest filled and the lowest empty state are means over any states that are degenerate with them. Those within 0.3 eV can differ, since a flatter band nearby can outweigh that state.", "The rest of the states lies in shells that aren't named, such as most elements' outer s, or in no orbital, as between the atoms. Most metals' empty p shells aren't projected on, so their neighbours' counts and shares take in part of that weight.", "The remaining notes are on the crystal's structure and ground state.", "The gap in r²SCAN is typically 20 to 30% too narrow, by our tests."], "structure": {"origin_choice": 2, "cell": {"a": 14.336, "c": 14.903}, "sites": [["Na", "16f", 0.1154, 0.3654, 0.125], ["P", "16e", 0.4757, 0, 0.25], ["P", "32g", 0.0698, 0.0594, 0.3512], ["P", "32g", 0.0871, 0.0746, 0.0772], ["P", "32g", 0.1823, 0.0428, 0.9647]], "relaxed_in": "r²SCAN", "starting_structure": "a calculated one from the Materials Project"}, "values": {"filled_shells": {"P 3p": {"electrons_per_atom": 3.4, "centre_eV": -3.65, "lower_mark_eV": -9.7, "upper_mark_eV": -0.7}}, "shares_within_0.3_eV_of_the_valence_band_top_percent": {"P 3p": 90, "the rest": 10}, "shares_within_0.3_eV_of_the_conduction_band_bottom_percent": {"P 3p": 72, "the rest": 28}, "shares_of_the_highest_filled_state_percent": {"P 3p": 90, "the rest": 10}, "shares_of_the_lowest_empty_state_percent": {"P 3p": 73, "the rest": 27}}, "ground_state": {"method": "r²SCAN", "program": "our DFT code", "energy_above_hull_meV_per_atom": 0, "magnetic_order": "none"}, "run_times": {"this_property": ["Our DFT code, r²SCAN single point with density of states (64 atoms, 3×3×3 k-mesh, 6×6×6 k-mesh for the density of states): 2.4 min on 16 vCPUs (AMD EPYC)."]}}